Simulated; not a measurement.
{"formula": "In2AlMoO6", "space_group": "R3", "property": "magnetic ordering temperature, exchange couplings and magnons", "method": {"name": "r²SCAN+U (U = 2.7 eV on Mo) fit to collinear orders' energies, with a classical Monte Carlo", "program": "Our DFT code and UppASD 6.0.2", "known_error": "On oxides and fluorides with a U it was mostly too low, and came within a quarter of the measured ordering temperature for 7 of 9 in our first test but only 1 of 11 in a second, where it gave 0.1 to 2 times the measured one, and it was far too high for a ferromagnetic iodide."}, "notes": ["The couplings are from the energies of collinear orders, with the relaxed crystal held. 18 runs were made, in cells of up to 40 atoms. The k-meshes have 24 to 49 points.", "The magnons are from linear spin-wave theory without anisotropy.", "The Curie–Weiss temperature is much rougher than an ordering temperature, and can have the wrong sign where couplings compete.", "A coupling's neighbours are the number of such pairs that an atom of its first site has, on average.", "With the same couplings, quantum spins S would have mean-field and Curie–Weiss temperatures (S + 1)/S times as large as these classical ones.", "With a U the couplings and magnons may still be too strong. Classical spins order too low, which can hide that in the temperature.", "The remaining notes are on the crystal's structure and ground state.", "In r²SCAN+U, our DFT code puts Mo₂O₃, of which our lists have no measured sample, 0.2 eV per Mo below a mixture of Mo and MoO₂, with the metal at its fitted energy. VASP, whose U acts on other orbitals, puts it 0.1 eV above. So the energy of a reaction in which trivalent Mo changes its valence is unsure by a few tenths of an eV per Mo, which can bear on the energy above the hull.", "The gap in r²SCAN+U may be too narrow, but a U on Mo or W can also open a gap in a crystal that is really a metal.", "r²SCAN+U can choose the wrong magnetic order, or give one to a crystal that really has none."], "caution": "Some of these results are doubtful; see the notes after them.", "structure": {"cell": {"a": 5.308, "c": 13.938}, "sites": [["In", "3a", 0, 0, 0], ["In", "3a", 0, 0, 0.4982], ["Al", "3a", 0, 0, 0.7118], ["Mo", "3a", 0, 0, 0.2131], ["O", "9b", 0.0024, 0.3778, 0.4466], ["O", "9b", 0.061, 0.6882, 0.2873]], "relaxed_in": "r²SCAN+U (U = 2.7 eV on Mo)", "starting_structure": "a calculated one from the Alexandria database"}, "values": {"neel_temperature_K": 1.6, "mean_field_temperature_K": 4.6, "curie_weiss_temperature_K": -2.6, "model_keeps_the_order": true, "magnon_bandwidth_meV": 1.9, "fastest_magnon_speed_km_per_s": 0.57, "slowest_magnon_speed_km_per_s": 0.08, "mean_spins_with_what_they_induce_μB": {"Mo": 3.0}, "chief_couplings": [{"pair": "Mo–Mo", "distance_Å": 5.31, "neighbours": 6, "spins": "67% opposed", "J_meV": -0.35}, {"pair": "Mo–Mo", "distance_Å": 5.57, "neighbours": 6, "spins": "33% opposed", "J_meV": 0.25}, {"pair": "Mo–Mo", "distance_Å": 7.69, "neighbours": 6, "spins": "opposed", "J_meV": 0.01}, {"pair": "Mo–Mo", "distance_Å": 9.19, "neighbours": 6, "spins": "67% opposed", "J_meV": -0.02}, {"pair": "Mo–Mo", "distance_Å": 9.34, "neighbours": 6, "spins": "33% opposed", "J_meV": 0.0}]}, "ground_state": {"method": "r²SCAN+U", "program": "our DFT code", "energy_above_hull_meV_per_atom": 61, "magnetic_order": "antiferromagnetic"}, "notes_on_the_results": {"notes": ["They are fitted to E = −Σ J e·e over pairs of unit vectors, so a positive J favours parallel spins. There are 6 couplings, out to 9.3 Å, which take in those of longer bonds. Of the couplings, 1 is too small to tell from none, and taken as none. The fit misses the energies by 0.00 meV per spin, where those energies span 2.5 meV per spin.", "All of one atom's couplings add up to: Mo +1.19 meV. In such a sum each counts as positive where it favours this order. In the model, parallel spins lie 0.93 meV per spin above this order, with the structure held.", "In the model this order is stable against every small turn, so no spiral, canting or other order lies lower.", "Couplings that oppose this order cancel 52% of those that favour it. The Monte Carlo's figure is sensitive to errors in that share."]}, "run_times": {"this_property": ["Our DFT code, r²SCAN+U single point, 16 runs (spin-polarised): from 7 s (20 atoms, 48 k-points) to 40 s (40 atoms, 24 k-points) on 16 vCPUs, summing to 5.4 min.", "Our DFT code, r²SCAN+U single point, 2 runs (20 atoms, 49 k-points, spin-polarised): 17 s each on 4 vCPUs (AMD EPYC).", "UppASD, classical Heisenberg Monte Carlo temperature scan with the model's ground state and spin waves (2 spins and 30 couplings per cell, supercells of some thousands of spins): 29 s on 16 vCPUs (AMD EPYC).", "Together these used 96 vCPU-minutes."]}}